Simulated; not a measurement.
{"formula": "Sr2IrO5", "space_group": "Pnma", "property": "magnetic ground state among collinear orders", "method": {"name": "r²SCAN", "program": "dft", "known_error": "On insulators without a U in our tests, it told rightly whether a magnet has a net moment or is an antiferromagnet in 124 of 135, missed measured ordered moments by 0.4 μB on average, and gave an order to 9 of 22 that really have none. Its competing phases and elements may have used one too. Put on one zero, their energies agreed within 0.13 meV per atom in nine of ten, but about one magnetic run in fifty ended in another state."}, "notes": ["The moments are spins alone, and a site's is that within a sphere whose radius is about 0.4 of its atom's shortest bond. That holds only a third to three quarters of a 4d or 5d ion's spin.", "A label such as O2 counts that element's sites, in the structure's order.", "The values with spin–orbit coupling rest on a further run, with no atom moved and the spins started along c. All the others leave it out.", "With spin–orbit coupling a gap in r²SCAN is usually too narrow, so it needn't be nearer the real one than the gap without.", "The magnetic orders were compared without spin–orbit coupling, which is strong on Ir, and can change which is lowest."], "caution": "Some of these results are doubtful; see the notes after them.", "values": {"magnetic_order": "antiferromagnetic", "kind_of_order_is_decided_in_this_method": true, "net_moment_μB_per_formula_unit": 0.0, "site_moments_μB": {"Ir": [1.03, -1.03], "O2": [0.16, -0.16], "O3": [0.24, -0.24], "O4": [0.26, -0.26]}, "with_spin_orbit": {"sizes_of_spin_moments_μB": {"Ir": 0.97, "O": {"from": 0.0, "to": 0.25}}}, "without_it_on_the_same_k_points": {"sizes_of_spin_moments_μB": {"Ir": 1.03, "O": {"from": 0.0, "to": 0.26}}}, "list_of_orders": [{"order": "the ground state's order (spins opposed in all of the Ir–Ir pairs at 4.02 Å, none at 5.48 Å and half at 5.50 Å)", "energy_meV_per_magnetic_atom": -50}, {"order": "spins opposed in half of the Ir–Ir pairs at 4.02 Å, none at 5.48 Å and 3/4 at 5.50 Å", "energy_meV_per_magnetic_atom": -47}, {"order": "spins opposed in half of the Ir–Ir pairs at 4.02 Å, half at 5.48 Å and 3/4 at 5.50 Å", "energy_meV_per_magnetic_atom": -46}, {"order": "spins opposed in half of the Ir–Ir pairs at 4.02 Å, all at 5.48 Å and 3/4 at 5.50 Å", "energy_meV_per_magnetic_atom": -44}, {"order": "parallel spins", "energy_meV_per_magnetic_atom": 0}]}, "structure": {"cell": {"a": 7.161, "b": 5.487, "c": 11.016}, "sites": [["Sr", "4c", 0.0199, 0.25, 0.2136], ["Sr", "4c", 0.3316, 0.25, 0.9184], ["Ir", "4c", 0.3205, 0.25, 0.5614], ["O", "4a", 0, 0, 0], ["O", "4c", 0.2139, 0.25, 0.3971], ["O", "4c", 0.4581, 0.25, 0.7069], ["O", "8d", 0.1623, 0.0014, 0.6127]], "relaxed_in": "r²SCAN", "starting_structure": "a calculated one from the Alexandria database"}, "ground_state": {"method": "r²SCAN", "program": "dft", "energy_above_hull_meV_per_atom": 2}, "notes_on_the_results": {"notes": ["By their coarse meshes of k-points, the list's energies can be several meV off.", "Spins are opposed in all of the Ir–Ir pairs at 4.00 Å and in none at 5.49 Å. The spins form alternating (010) layers, 2.7 Å apart. The pairs that O bridges at over 140° are Ir–O–Ir at 4.00 Å (180°), all opposed.", "This is the lowest state found from 11 collinear starts. The list's distances and energies, per Ir, are from rougher runs with fewer k-points, on the structure relaxed from parallel spins. With the two compared states relaxed and with the full k-points, this state lies 53 meV per Ir below parallel spins. The list leaves out further states, from −44 up.", "The ground state's band edges weren't searched for again with spin–orbit coupling, so its gap with that may be too wide.", "Without a U, the gap in r²SCAN of a compound with moments on an open d shell can be several times too narrow."]}}